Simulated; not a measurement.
{"formula": "CeRhSi", "space_group": "Pnma", "property": "altermagnetism and spin splitting", "method": {"name": "r²SCAN", "program": "dft", "known_error": "Its classing of a given order agreed with a second analysis for all 137 antiferromagnets in our tests, so it is as sure as the calculated order and structure."}, "notes": ["These values belong to the calculated collinear order, which may well not be the real one, and another order would have others.", "The remaining notes are on the crystal's structure and ground state.", "r²SCAN leaves the 4f electron of trivalent Ce at the Fermi level, which can make an insulator a metal. A partly filled 4f shell has several states in r²SCAN, and a calculation can end in one that is up to 0.1 eV per atom above the lowest.", "In our tests on intermetallic compounds and pnictides of trivalent Ce, HSE06 closed so narrow a gap in about half, and widened it in most others. So the gap in r²SCAN can be too wide as well as too narrow, and the crystal may be a metal.", "r²SCAN can choose the wrong magnetic order, or give one to a crystal that really has none."], "caution": "The crystal's structure or ground state is in some doubt; see the notes after the results.", "structure": {"cell": {"a": 7.407, "b": 4.365, "c": 6.85}, "sites": [["Ce", "4c", 0.0118, 0.25, 0.1612], ["Rh", "4c", 0.367, 0.25, 0.9284], ["Si", "4c", 0.1922, 0.25, 0.6129]], "relaxed_in": "r²SCAN", "starting_structure": "a calculated one from the Alexandria database"}, "values": {"is_altermagnet": false, "largest_spin_moment_within_a_sphere_μB": 0.75, "best_other_order_less_best_altermagnet_meV_per_magnetic_atom": -8.7}, "ground_state": {"method": "r²SCAN", "program": "dft", "energy_above_hull_meV_per_atom": 2, "magnetic_order": "antiferromagnetic", "kind_of_order_is_decided_in_this_method": false}, "notes_on_the_results": {"notes": ["In the calculated order, spins are opposed in all of the Ce–Ce pairs at 3.11 Å and in all at 3.90 Å. The real crystal's pattern can be another.", "It isn't an altermagnet, since an inversion takes one spin's atoms to the other's, which makes the two spins' bands the same at every k-point. Of the orders that were searched, the best altermagnet lies 8.7 meV per Ce higher. That compares the best order of each sort on the structure and k-points of the search's rougher runs, and so leaves out what each gains by relaxing.", "The remaining notes are on the crystal's structure and ground state.", "The magnetic order is undecided, since the states that were compared may fill their orbitals differently."]}}